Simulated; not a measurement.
{"formula": "Sr2CeThP4", "space_group": "P2/m", "property": "band gap", "method": {"name": "HSE06, without phonons or spin–orbit coupling, but for the values that name the coupling", "program": "dft", "known_error": "In our three tests on gaps that end in an empty f level, HSE06 without spin–orbit coupling lay 0 to 1.1 eV above the measured optical gap."}, "notes": ["The change that spin–orbit coupling makes to the gap is from HSE06 made self-consistent with it.", "Coordinates of k are in the reciprocal axes of the conventional cell.", "The remaining notes are on the crystal's structure and ground state.", "r²SCAN leaves the 4f electron of trivalent Ce at the Fermi level, which can make an insulator a metal. A partly filled 4f shell has several states in r²SCAN, and a calculation can end in one that is up to 0.1 eV per atom above the lowest."], "caution": "The crystal's structure or ground state is in some doubt; see the notes after the results.", "values": {"band_gap_eV": 1.02, "gap_type": "indirect, but nearly direct", "valence_top_at": "Γ", "conduction_bottom_at": "zone-boundary point k = (0.5, 0.5, −0.5)", "least_direct_gap_eV": 1.03, "least_direct_gap_at": "Γ", "band_gap_with_spin_orbit_eV": 0.97, "least_direct_gap_with_spin_orbit_eV": 0.99}, "structure": {"cell": {"a": 7.326, "b": 4.232, "c": 7.382, "beta": 109.34}, "sites": [["Sr", "1a", 0, 0, 0], ["Sr", "1e", 0.5, 0.5, 0], ["Ce", "1f", 0, 0.5, 0.5], ["Th", "1g", 0.5, 0, 0.5], ["P", "2m", 0.2366, 0, 0.7203], ["P", "2n", 0.2555, 0.5, 0.2762]], "relaxed_in": "r²SCAN+rVV10", "starting_structure": "a calculated one from the Alexandria database"}, "ground_state": {"method": "r²SCAN+rVV10", "program": "dft", "energy_above_hull_meV_per_atom": 2, "band_gap_eV": 0.77, "band_gap_with_spin_orbit_eV": 0.69, "magnetic_order": "none"}, "notes_on_the_results": {"notes": ["The remaining notes are on the crystal's structure and ground state.", "Its Ce comes out tetravalent, with no moment, which is doubtful in a compound without N, O, F or Cl: in our tests Ce was trivalent in all 30 such compounds that had a gap and a measured structure, though most of their formulas ask for that. So the real crystal, if it exists, may have moments on Ce, and then a narrower gap or none, whatever the method's usual error."]}, "run_times": {"this_property": ["HSE06 single point with band energies (8 atoms, 80 k-points, bands at 8 k-points): 6.1 min on 16 vCPUs (Intel Xeon).", "HSE06 single point (8 atoms, 16 k-points): 26 s on 16 vCPUs (AMD EPYC).", "HSE06+SOC single point (8 atoms, 16 k-points): 2.3 min on 16 vCPUs (AMD EPYC).", "Together these used 2.4 vCPU-hours."]}}